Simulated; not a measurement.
{"formula": "RbMnF3", "space_group": "Pm-3m", "property": "relaxed structure and ground state", "method": {"name": "PBEsol", "program": "dft", "in_general": "The crystal is relaxed with density functional theory in a plane-wave PAW code, using PBEsol, a GGA functional, with spin. DFT starts from a learned potential's guess (PET-MAD or PET-OMat) where that lies near the starting structure, and from the starting structure too where the guess goes far. A few collinear magnetic orders are tried wherever a moment survives, and the relaxation keeps the starting symmetry unless such an order lowers it. All this is at 0 K, for perfectly ordered crystals, without zero-point energy, spin–orbit coupling, a Hubbard U or long-range dispersion forces."}, "structure": {"cell": {"a": 4.207}, "sites": [["Rb", "1a", 0, 0, 0], ["Mn", "1b", 0.5, 0.5, 0.5], ["F", "3c", 0, 0.5, 0.5]], "relaxed_in": "PBEsol", "starting_structure": "a calculated one from the Materials Project", "before_relaxation": {"space_group": "Pm-3m", "cell": {"a": 4.232}, "sites": [["Rb", "1a", 0, 0, 0], ["Mn", "1b", 0.5, 0.5, 0.5], ["F", "3c", 0, 0.5, 0.5]]}}, "values": {"volume_Å3_per_atom": 14.9, "density_g_per_cm3": 4.4, "formation_energy_eV_per_atom": -2.504, "band_gap_eV": 2.62, "least_direct_gap_eV": 2.78, "magnetic_order": "antiferromagnetic", "net_spin_moment_μB_per_formula_unit": 0.0, "largest_atomic_spin_moment_μB": 4.09}, "notes_on_the_results": {"notes": ["Relaxed RbMnF₃: space group Pm-3m, 5 atoms in the primitive cell, 14.90 Å³ per atom, 4.40 g/cm³", "Neighbours: Rb has 12 F at 2.98 Å [RbF₁₂ cuboctahedron]. Mn has 6 F at 2.10 Å [MnF₆ octahedron]. F has 2 Mn at 2.10 Å (180° apart) and 4 Rb at 2.98 Å. The shortest Rb–Mn distance is 3.64 Å.", "Formation energy: −2.504 eV per atom, from bcc Rb (space group Im-3m), α-Mn (space group I-43m, taken as ferrimagnetic, unlike the real metal) and F₂ molecules.", "Magnetism: antiferromagnetic, with no net moment. Spins are opposed in all of the Mn–Mn pairs at 4.21 Å and in none at 5.95 Å. The spins form alternating (111) layers, 2.4 Å apart. The pairs that F bridges at over 140° are Mn–F–Mn at 4.21 Å (180°), all opposed. The moments within atomic spheres, whose radii are about 0.4 of each atom's shortest bond and so grow with it, are Mn ±4.09 μB.", "This is the lowest state found from four collinear starts. On the structure relaxed from parallel spins, rougher runs with fewer k-points give the states these energies in meV per Mn, by the share of Mn–Mn pairs that are opposed: this order (all at 4.22 Å), −79; 2/3 at 4.22 Å, −55; 1/3 at 4.22 Å, −29; parallel, 0. With each relaxed and with the full k-points, this state lies 81 meV per Mn below parallel spins.", "Band gap (PBEsol): 2.62 eV, indirect. The least direct gap is 2.78 eV. That is in the zone of the magnetic cell, which is twice as large as the crystal's primitive cell and folds its bands."]}, "run_times": {"this_calculation": ["PBEsol single point, 9 runs (spin-polarised): from 1 s (5 atoms, 128 k-points, light settings) to 6 s (10 atoms, 7×7×7 k-mesh) on 4 vCPUs (AMD EPYC), summing to 20 s.", "PBEsol relaxation, 2 runs (spin-polarised): 6 s (5 atoms, 108 k-points, 5 steps) and 8 s (10 atoms, 4×4×4 k-mesh, 4 steps) on 4 vCPUs (AMD EPYC).", "PBEsol single point with band energies, 2 runs (10 atoms, 7×7×7 k-mesh, spin-polarised): 7 s (bands at 12 k-points) and 9 s (bands at 33 k-points) on 4 vCPUs (AMD EPYC).", "Together these used 3.3 vCPU-minutes."]}}